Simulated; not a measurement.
{"formula": "BaPd5Bi2", "space_group": "Immm", "property": "optical response and colour of a metal", "method": {"name": "r²SCAN", "program": "dft", "known_error": "In our tests on 21 metals, its reflectance near 633 nm missed the measured one by 4 percentage points in the median, but by 19 to 28 in copper, TiN and AuAl₂, and in an earlier test by 38 in VN."}, "notes": ["The spectrum is that of independent particles, without local fields or spin–orbit coupling. The free electrons' damping isn't calculated, but taken as 0.1 eV. The transitions between bands are smeared by 0.1 eV, and their lifetimes, which would smooth peaks and dips, are left out.", "A reflectance is a flat surface's at normal incidence, and the colour is that of its mirror reflection in daylight. They and ε are means over polarisations. The film is free-standing and has that mean ε, and the sunlight is AM1.5G. The sphere is far smaller than the wavelength, and a value for a range is a mean over photon energy.", "The lowest plasmon is taken as the first energy at which ε₁ rises through zero with an ε₂ under 2, or under 5 if that zero is sharp."], "values": {"unscreened_plasma_energy_of_free_electrons_eV": 3.49, "least_unscreened_plasma_energy_over_polarisations_eV": 2.89, "polarisation_of_plasmon_and_onset": "along a", "lowest_plasmon_eV": null, "interband_onset_eV": null, "reflectance_percent": {"450 nm": 46, "550 nm": 52, "633 nm": 54, "650 nm": 55}, "permittivity_at_633_nm": {"ε1": -3.5, "ε2": 15}, "interband_ε2": {"0.5 eV": 64, "0.75 eV": 37, "1 eV": 27, "1.25 eV": 23, "1.5 eV": 21, "2 eV": 15, "3 eV": 9.0, "5 eV": 6.6}, "plasmonic_quality_−ε1/ε2_at_633_nm": 0.23, "colour_CIELAB": {"L*": 77, "a*": 0, "b*": 6, "C*": 6}, "sunlight_absorbed_by_an_opaque_piece_percent": 43, "daylight_through_a_10_nm_film_percent": 33, "width_of_hyperbolic_range_eV": 0.0, "absorption_of_a_small_sphere_in_water_um2_per_um3": {"400 to 700 nm": 23, "700 to 1350 nm": 6.5}, "mean_interband_ε2_from_800_to_2500_nm": 31}, "structure": {"cell": {"a": 4.312, "b": 7.216, "c": 11.316}, "sites": [["Ba", "2a", 0, 0, 0], ["Pd", "2d", 0.5, 0, 0.5], ["Pd", "8l", 0, 0.1882, 0.3752], ["Bi", "4j", 0.5, 0, 0.2615]], "relaxed_in": "r²SCAN", "starting_structure": "a calculated one from the Alexandria database"}, "ground_state": {"method": "r²SCAN", "program": "dft", "energy_above_hull_meV_per_atom": 66, "magnetic_order": "none"}, "notes_on_the_results": {"notes": ["The free electrons' plasma energy is 3.49 eV (4.1 along a, 3.4 along b and 2.9 along c). The plasmon is given for light polarised along a, where the crystal conducts best. That polarisation's ε₁ first rises through zero at 3.15 eV, but with an ε₂ of 7.2 that is too damped to count as a plasmon. That polarisation has no plasmon up to 24 eV.", "For light polarised along a, the ε₂ of the transitions between bands is already over 1 at 0.3 eV, the lowest energy that is looked at, so no onset is given.", "At 633 nm, by axis, ε is −3.4 + 15i along a, −0.73 + 14i along b and −6.4 + 16i along c. Depending on the polarisation, it reflects 54% along a, 49% along b and 59% along c, a contrast of 11 points by the unrounded values.", "The absorption of a small sphere of it in water has no strong, clear peak between 0.5 and 5 eV, but rises to 63 μm² per μm³ by 5 eV. The sphere's plasmon needs ε₁ near −3.5 and a small ε₂.", "From 3.16 eV to 5.22 eV, ε₁ is negative for one polarisation and positive for another, and that is the widest of several such stretches. But to count as hyperbolic it has to be larger in size than ε₂ in both, and no such range is 0.05 eV wide. Within that stretch it comes nearest at 3.84 eV, where ε is 0.51 + 8.0i along a, 0.85 + 7.6i along b and −0.87 + 7.8i along c."]}, "run_times": {"this_property": ["r²SCAN single point with independent-particle optics (8 atoms, 320 k-points, 80-point k-mesh for the optics, 148 bands, k·p interpolation between the k-points): 94 s on 4 vCPUs (AMD EPYC)."]}}